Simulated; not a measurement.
{"formula": "Li2SeCl6", "space_group": "R-3", "property": "refractive index and optical absorption", "method": {"name": "r²SCAN+rVV10 by independent particles, moved to HSE06's gap, without excitons, local fields, phonons or spin–orbit coupling", "program": "dft", "known_error": "In our tests on 54 crystals with direct gaps over 1.2 eV, it missed the refractive index measured below the gap by 3% on average, while Abbe numbers were about a quarter too high, and absorption near the edge was often only half the measured."}, "notes": ["Local fields would lower the index and the absorption most for light polarised perpendicular to its layers. In our tests on four layered semiconductors, that index less the one within the layers was 0.2 to 0.6 too high, so a large birefringence may be half the real one, and a small one many times too small or of the wrong sign.", "The onsets share the error of HSE06's gap. In our tests on 150 semiconductors to which it gave 1 to 4 eV, HSE06 missed the measured gap by 0.3 eV on average, and was up to about 1 eV too narrow in ionic ones.", "Coordinates of k are in the reciprocal axes of the conventional cell.", "The remaining notes are on the crystal's structure and ground state.", "The gap of a halide in r²SCAN+rVV10 is typically 25 to 35% too narrow, by our tests."], "caution": "Some of these results are doubtful; see the notes after them.", "structure": {"cell": {"a": 6.22, "c": 17.379}, "sites": [["Li", "6c", 0, 0, 0.3322], ["Se", "3a", 0, 0, 0], ["Cl", "18f", -0.0032, 0.3173, 0.9204]], "relaxed_in": "r²SCAN+rVV10", "starting_structure": "a calculated one, made by putting other elements into a structure from the Materials Project or the Crystallography Open Database and relaxing it with the learned potential PET-OMat"}, "values": {"refractive_index_at_long_wavelengths": 2.2, "electronic_permittivity": 4.83, "refractive_index_at_589_nm": 2.34, "refractive_index_at_589_nm_by_polarisation": {"across c": 2.36, "along c": 2.3}, "birefringence_at_long_wavelengths": 0.047, "birefringence_at_589_nm": 0.056, "abbe_number": 11, "onset_of_direct_absorption_at_1_per_μm_eV": 3.92, "onset_above_band_gap_eV": 0.07, "onset_of_direct_absorption_at_10_per_μm_eV": 3.92, "direct_absorption_at_589_nm_per_μm": 0, "efficiency_of_an_ideal_solar_cell_0.5_μm_thick_by_direct_absorption_percent": 0.1}, "ground_state": {"method": "r²SCAN+rVV10", "program": "dft", "energy_above_hull_meV_per_atom": 15, "magnetic_order": "none"}, "notes_on_the_results": {"notes": ["Every transition is moved up by 0.64 eV, which makes the least direct gap 3.92 eV, as in HSE06. The band gap in HSE06 is 3.85 eV, and without phonons nothing is absorbed between the two.", "The transition across r²SCAN+rVV10's least direct gap, at a point near k = (0.29, −0.06, 0.31), is allowed: its Kane energy 2|p|²/m is 1.08 eV, as a mean over polarisations (1.3 across c and 0.73 along c).", "Up to 11 eV, the mean ε₂, smoothed by 0.1 eV, has peaks of 15 at 4.1 eV and 11 at 5.5 eV.", "Spin–orbit coupling, which is left out, narrows the least direct gap by 0.10 eV, and may move the onsets by as much."]}, "run_times": {"this_property": ["HSE06 single point with band energies (9 atoms, 3×3×3 k-mesh, bands at 5 k-points): 13 s on 16 vCPUs (Intel Xeon).", "r²SCAN+rVV10 single point with independent-particle optics (9 atoms, 98 k-points, 70 bands, k·p interpolation between the k-points): 23 s on 4 vCPUs (Intel Xeon).", "r²SCAN+rVV10 single point with independent-particle optics (9 atoms, 98 k-points, 1 k-point for the optics, 18 empty bands): 23 s on 4 vCPUs (Intel Xeon).", "Together these used 6.5 vCPU-minutes."]}}